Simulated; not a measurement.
{"formula": "Na2CaPbO4", "space_group": "P2/m", "property": "orbital make-up of the electronic states", "method": {"name": "r²SCAN, with Löwdin's projections of the states", "program": "our DFT code", "known_error": "In our tests on 61 crystals, our DFT code and VASP agreed within 0.05 eV on a centre and 1 point on a share nine times in ten, but another choice of orbitals often changes a share by 10 to 60% of itself, and typically moves a centre by 0.1 eV, or by 0.3 for an early metal's d and 0.7 for a metal's p."}, "notes": ["Our DFT code projects the states on free atoms' orbitals, made orthogonal by Löwdin's method, and our own script averages over energy, so counts and shares are approximate.", "A shell's centre is the mean energy of the middle 80% of its filled states, over all its element's atoms, and its marks are the means around their 10% and 90% points. Its count includes its share of the bonds, so a formally empty shell has one too.", "What a shell has below the lowest energy that is counted, as in the 2s bands of N, O and F, is left out, so its count can be short.", "Energies are from the valence-band top, and states are counted down to −12 eV, or −17 for Pb 6s. A shell may have gaps between its marks, so its centre is a mean and needn't be a level. Weight in a distant band can pull a mark far out, and the centre too.", "The shares of the highest filled and the lowest empty state are means over any states that are degenerate with them. Those within 0.3 eV can differ, since a flatter band nearby can outweigh that state.", "The rest of the states lies in shells that aren't named, such as most elements' outer s, or in no orbital, as between the atoms. At the lowest empty state it is so large that the named shells are a poor description. Most metals' empty p shells aren't projected on, so their neighbours' counts and shares take in part of that weight.", "The empty d shell of Ca is projected on for the shares, and not for the counts.", "The d shell of Ca is wide enough to take in part of the neighbours' states, so its weight in the filled states can be too high.", "These states are calculated without spin–orbit coupling, which would split Pb 6p.", "The remaining notes are on the crystal's structure and ground state.", "The gap in r²SCAN is typically 20 to 30% too narrow, by our tests."], "values": {"filled_shells": {"Pb 6s": {"electrons_per_atom": 1.0, "centre_eV": -6.4, "lower_mark_eV": -9.4, "upper_mark_eV": -6.1}, "Pb 6p": {"electrons_per_atom": 1.0, "centre_eV": -2.69, "lower_mark_eV": -3.3, "upper_mark_eV": -1.9}, "O 2p": {"electrons_per_atom": 5.1, "centre_eV": -1.15, "lower_mark_eV": -3.2, "upper_mark_eV": -0.2}}, "shares_within_0.3_eV_of_the_valence_band_top_percent": {"O 2p": 96, "Ca 3d": 1, "the rest": 3}, "shares_within_0.3_eV_of_the_conduction_band_bottom_percent": {"O 2p": 36, "Pb 6s": 21, "Ca 3d": 4, "the rest": 39}, "shares_of_the_highest_filled_state_percent": {"O 2p": 98, "the rest": 2}, "shares_of_the_lowest_empty_state_percent": {"O 2p": 31, "Pb 6s": 20, "Ca 3d": 5, "the rest": 44}}, "structure": {"cell": {"a": 5.785, "b": 3.371, "c": 5.824, "beta": 109.18}, "sites": [["Na", "1a", 0, 0, 0], ["Na", "1e", 0.5, 0.5, 0], ["Ca", "1f", 0, 0.5, 0.5], ["Pb", "1g", 0.5, 0, 0.5], ["O", "2m", 0.2627, 0, 0.7151], ["O", "2n", 0.2694, 0.5, 0.2732]], "relaxed_in": "r²SCAN", "starting_structure": "a calculated one from the Alexandria database"}, "ground_state": {"method": "r²SCAN", "program": "our DFT code", "energy_above_hull_meV_per_atom": 23, "magnetic_order": "none"}, "run_times": {"this_property": ["Our DFT code, r²SCAN single point with density of states, 2 runs (8 atoms, 200 k-points, 1,700-point k-mesh for the density of states): 19 s each on 16 vCPUs (Intel Xeon).", "Of these, the runs added for the analysis of the shells (methods run: r²SCAN) used 5.1 vCPU-minutes.", "Of these, the runs added for the analysis of the band edges (methods run: r²SCAN) used 5.1 vCPU-minutes.", "A calculation may also rest on runs that weren't added for it."]}}